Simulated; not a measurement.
{"formula": "TaVIr2Si2", "space_group": "Pm", "property": "orbital make-up of the electronic states", "method": {"name": "r²SCAN, with Löwdin's projections of the states", "program": "our DFT code", "known_error": "In our tests on 61 crystals, our DFT code and VASP agreed within 0.05 eV on a centre and 1 point on a share nine times in ten, but another choice of orbitals often changes a share by 10 to 60% of itself, and typically moves a centre by 0.1 eV, or by 0.3 for an early metal's d and 0.7 for a metal's p."}, "notes": ["Our DFT code projects the states on free atoms' orbitals, made orthogonal by Löwdin's method, and our own script averages over energy, so counts and shares are approximate.", "A shell's centre is the mean energy of the middle 80% of its filled states, over all its element's atoms, and its marks are the means around their 10% and 90% points. Its count includes its share of the bonds, so a formally empty shell has one too.", "The shares of the highest filled and the lowest empty state are means over any states that are degenerate with them. Those within 0.3 eV can differ, since a flatter band nearby can outweigh that state.", "The rest of the states lies in shells that aren't named, such as most elements' outer s, or in no orbital, as between the atoms. Most metals' empty p shells aren't projected on, so their neighbours' counts and shares take in part of that weight.", "These states are calculated without spin–orbit coupling, which would split Ir 5d and Ta 5d.", "The remaining notes are on the crystal's structure and ground state.", "In an intermetallic compound, boride, carbide or silicide of a transition metal, the gap in r²SCAN can be too wide as well as too narrow."], "values": {"filled_shells": {"Ta 5d": {"electrons_per_atom": 3.9, "centre_eV": -2.72, "lower_mark_eV": -6.2, "upper_mark_eV": -0.5}, "V 3d": {"electrons_per_atom": 3.8, "centre_eV": -1.73, "lower_mark_eV": -4.7, "upper_mark_eV": -0.4}, "Ir 5d": {"electrons_per_atom": 7.9, "centre_eV": -3.61, "lower_mark_eV": -5.4, "upper_mark_eV": -1.8}, "Si 3p": {"electrons_per_atom": 3.0, "centre_eV": -3.36, "lower_mark_eV": -5.8, "upper_mark_eV": -0.6}}, "shares_within_0.3_eV_of_the_valence_band_top_percent": {"Ir 5d": 26, "Si 3p": 25, "V 3d": 24, "Ta 5d": 17, "the rest": 8}, "shares_within_0.3_eV_of_the_conduction_band_bottom_percent": {"V 3d": 68, "Ta 5d": 22, "Si 3p": 4, "Ir 5d": 2, "the rest": 4}, "shares_of_the_highest_filled_state_percent": {"Ir 5d": 32, "V 3d": 25, "Si 3p": 18, "Ta 5d": 16, "the rest": 9}, "shares_of_the_lowest_empty_state_percent": {"V 3d": 78, "Ta 5d": 19, "the rest": 3}}, "structure": {"cell": {"a": 8.229, "b": 4.117, "c": 12.339, "beta": 109.47}, "sites": [["Ta", "1a", 0, 0, 0], ["Ta", "1a", 0.2512, 0, 0.496], ["Ta", "1a", 0.5031, 0, 0.999], ["Ta", "1b", 0.1232, 0.5, 0.7456], ["V", "1a", 0.7473, 0, 0.4945], ["V", "1b", 0.3777, 0.5, 0.249], ["V", "1b", 0.6258, 0.5, 0.7445], ["V", "1b", 0.8754, 0.5, 0.2501], ["Ir", "1a", 0.1876, 0, 0.8736], ["Ir", "1a", 0.4416, 0, 0.3695], ["Ir", "1a", 0.6867, 0, 0.8673], ["Ir", "1a", 0.9323, 0, 0.3715], ["Ir", "1b", 0.0654, 0.5, 0.1298], ["Ir", "1b", 0.32, 0.5, 0.6236], ["Ir", "1b", 0.5672, 0.5, 0.1282], ["Ir", "1b", 0.8053, 0.5, 0.6169], ["Si", "1a", 0.1264, 0, 0.2506], ["Si", "1a", 0.3782, 0, 0.7472], ["Si", "1a", 0.627, 0, 0.2488], ["Si", "1a", 0.8697, 0, 0.742], ["Si", "1b", 0.2526, 0.5, 0.0027], ["Si", "1b", 0.5011, 0.5, 0.4931], ["Si", "1b", 0.7511, 0.5, 0.9975], ["Si", "1b", 0.9958, 0.5, 0.4951]], "relaxed_in": "r²SCAN", "starting_structure": "a calculated one from the Open Quantum Materials Database"}, "ground_state": {"method": "r²SCAN", "program": "our DFT code", "energy_above_hull_meV_per_atom": 67, "magnetic_order": "none"}, "notes_on_the_results": {"notes": ["Energies are from the valence-band top, and states are counted down to −12 eV, or −17 for Ta 5d, V 3d and Si 3p. A shell may have gaps between its marks, so its centre is a mean and needn't be a level. Weight in a distant band can pull a mark far out, and the centre too."]}, "run_times": {"this_property": ["Our DFT code, r²SCAN single point with density of states (24 atoms, 84 k-points, 490-point k-mesh for the density of states): 5.1 min on 16 vCPUs (Intel Xeon)."]}}